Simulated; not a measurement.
{"formula": "Sc5Ir2", "space_group": "C2/c", "property": "relaxed structure and formation energy", "method": {"name": "r²SCAN", "program": "dft", "known_error": "On alloys and other crystals with few anions or none in our tests, it missed measured formation enthalpies by 0.05 eV per atom and volumes by 1.5% on average. Its competing phases and elements may have used any of our builds. Put on one zero, their energies agreed within 0.13 meV per atom in nine of ten, but about one magnetic run in fifty ended in another state."}, "notes": ["A learned potential took the relaxation's first steps, and DFT finished it. No distortion of lower symmetry was looked for, except any that an order of spins or orbitals brings, so the crystal may be unstable against one.", "The values with spin–orbit coupling rest on a further run, with no atom moved. All the others leave it out.", "The hull is built from a list of measured and predicted phases of these elements, in the same method. Most of those were relaxed by a learned potential and then loosely by DFT, which in a few left the potential's cell as it was.", "In our tests the cohesive energies of 22 transition metals missed by 0.4 eV per atom on average, and a compound carries its elements' errors in proportion.", "The states at the Fermi level are averaged over about 0.1 eV.", "A label such as Sc1 counts that element's sites, in the structure's order.", "The formation energy is relative to hcp Sc (ferromagnetic in r²SCAN, unlike the real metal; the moments lower that metal by about 40 meV per Sc atom) and fcc Ir.", "Our list of phases has no other structure of this formula, so none was compared."], "structure": {"cell": {"a": 14.464, "b": 6.121, "c": 6.746, "beta": 96.72}, "sites": [["Sc", "4e", 0, 0.0695, 0.25], ["Sc", "8f", 0.0902, 0.3703, 0.921], ["Sc", "8f", 0.2228, 0.0585, 0.3176], ["Ir", "8f", 0.1098, 0.222, 0.5691]], "relaxed_in": "r²SCAN", "before_relaxation": {"source": "a calculated one from the Alexandria database", "space_group": "C2/c", "cell": {"a": 14.492, "b": 6.136, "c": 6.764, "beta": 96.72}, "sites": [["Sc", "4e", 0, 0.0695, 0.25], ["Sc", "8f", 0.0903, 0.3691, 0.9231], ["Sc", "8f", 0.2233, 0.0589, 0.315], ["Ir", "8f", 0.1099, 0.2216, 0.5685]]}}, "values": {"formation_energy_eV_per_atom": -0.74, "energy_above_hull_meV_per_atom": 37, "cohesive_energy_eV_per_atom": 5.65, "band_gap_eV": 0.0, "states_at_fermi_level_per_eV_per_atom": 0.87, "unenhanced_sommerfeld_coefficient_mJ_per_K2_per_mol_of_atoms": 2.05, "density_g_per_cm3": 6.82, "volume_Å3_per_atom": 21.18, "magnetic_order": "none", "formation_energy_with_spin_orbit_eV_per_atom": -0.739, "band_gap_with_spin_orbit_eV": 0.0, "states_at_fermi_level_with_spin_orbit_per_eV_per_atom": 0.84, "dimensions_of_bonding": 3, "is_polar": false, "nearest_neighbours_Å": {"Sc–Ir": 2.59}, "neighbours": {"Sc1": "4 Ir (2 at 2.69 and 2 at 2.77 Å) and 8 Sc at 3.15 to 3.48 Å", "Sc2": "3 Ir (1 at 2.59, 1 at 2.69 and 1 at 3.04 Å, the nearest two 130° apart) and 11 Sc at 3.15 to 3.80 Å [1 more Ir at 3.76 Å]", "Sc3": "3 Ir (1 at 2.68, 1 at 2.79 and 1 at 2.80 Å) and 10 Sc at 3.20 to 3.64 Å", "Ir": "8 Sc at 2.59 to 3.04 Å"}, "lowest_mixture_of_other_formulas": [{"formula": "Sc11Ir4", "space_group": "Fm-3m", "share_of_atoms": 0.918, "formation_energy_eV_per_atom": -0.746, "structure_is_from": "the Materials Project"}, {"formula": "ScIr", "space_group": "Pm-3m", "share_of_atoms": 0.082, "formation_energy_eV_per_atom": -1.122, "structure_is_from": "the Materials Project"}], "energy_above_that_mixture_meV_per_atom": 37}, "notes_on_the_results": {"notes": ["The relaxed crystal is itself among the listed phases, one built by analogy with a form of Lu₅Ir₂.", "No lower state came from starting with parallel or opposed spins."]}, "run_times": {"relaxation_and_ground_state": ["The learned potential PET-MAD, first guess at the structure, which DFT may not use (14 atoms): 10 s on 4 vCPUs (AMD EPYC).", "r²SCAN single point, 2 runs (14 atoms): 13 s (36 k-points, spin-polarised) and 20 s (120 k-points, light settings) on 4 vCPUs (AMD EPYC).", "r²SCAN single point, 19 runs (14 atoms): from 12 s (120 k-points, spin-polarised, light settings) to 35 s (320 k-points) on 16 vCPUs, summing to 6.2 min.", "r²SCAN relaxation (14 atoms, 144 k-points, 6 steps): 21 s on 16 vCPUs (AMD EPYC).", "r²SCAN single point with band energies (14 atoms, 162 k-points, bands at 236 k-points): 27 s on 16 vCPUs (AMD EPYC).", "r²SCAN single point with density of states (14 atoms, 75 k-points, 600-point k-mesh for the density of states): 15 s on 16 vCPUs (Intel Xeon).", "r²SCAN+SOC single point with density of states (14 atoms, 75 k-points, 600-point k-mesh for the density of states): 66 s on 16 vCPUs (AMD EPYC).", "Together these used 2.3 vCPU-hours."]}}